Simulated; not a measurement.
{"formula": "AlP", "space_group": "F-43m", "property": "the electronic and static permittivities, Born charges and optical vibrations at Γ", "method": {"name": "the dielectric response, starting from the crystal as relaxed in HSE06+D3", "program": "our DFT code", "run_in": "HSE06+D3", "as_run": ["Our DFT code calculated the response to a field and the vibrations at Γ by perturbation theory in HSE06+D3, for the relaxed crystal."], "by_quantity": ["birefringence: HSE06+D3, of the electrons alone, at long wavelengths; in size", "refractive index: HSE06+D3, of the electrons alone, at long wavelengths"], "in_general": "Perturbation theory gives the electronic permittivity and, except in most magnets, the Born charges. Where it can't take the ground state's functional, another stands in. Harmonic vibrations give the ions' part. Against measurements, r²SCAN's electronic permittivity was typically 5% off (HSE06's 2%), at worst 31% high or 66% low, and the top frequency 3%. Across 120 crystals, r²SCAN's static permittivity was typically 4% off below 20, and 21% above. Our DFT code gives the electrons' response and force constants. A repeat uses VASP. Our own scripts take slopes where runs give only forces or Berry phases, impose symmetry and sum rules, find the modes, and apply Gonze and Lee's formulas."}, "notes": ["Our DFT code calculated the response to a field and the vibrations at Γ by perturbation theory in HSE06+D3, for the relaxed crystal."], "values": {"electronic_permittivity": 7.2, "static_permittivity": 9.2, "refractive_index": 2.683, "birefringence": 0, "lowest_optical_vibration_at_Γ_in_cm⁻¹": 460, "highest_vibration_at_Γ_without_the_longitudinal_shift_in_cm⁻¹": 460, "highest_vibration_at_Γ_with_the_longitudinal_shift_in_cm⁻¹": 521}, "structure": {"cell": {"a": 5.42}, "sites": [["Al", "4a", 0, 0, 0], ["P", "4c", 0.25, 0.25, 0.25]], "relaxed_in": "HSE06+D3", "starting_structure": "a measured one from the Crystallography Open Database"}, "notes_on_the_results": {"notes": ["Electronic permittivity ε∞, with the ions held: 7.20. Well below the gap and above the vibrations, the mean gives a refractive index of 2.683.", "Born charges in e, as means over directions: Al +2.23, P −2.23.", "Static permittivity, with the ions free and the cell held: 9.21. The ions' part comes from the vibration at 460 cm⁻¹, whose kinetic energy is 53% Al and 47% P.", "Optical vibrations at Γ, without the longitudinal shift, in cm⁻¹: 460* (×3). Those marked * are infrared-active. With the field that a long polar wave brings, the highest frequency in any direction is 521 cm⁻¹."]}, "run_times": {"this_calculation": ["Our DFT code, HSE06+D3 DFPT Γ-point phonons with their ground state (2 atoms, 6×6×6 k-mesh): 11 s on 16 vCPUs (Intel Xeon).", "Our DFT code, HSE06 single point (2 atoms, 4×4×4 k-mesh): 2 s on 16 vCPUs (Intel Xeon).", "Our DFT code, HSE06 DFPT permittivity and Born charges with their ground state (2 atoms, 4×4×4 k-mesh, 6×6×6 k-mesh for the field's response in a reduced basis, 4×4×4 k-mesh for the exact exchange in that response): 23 s on 16 vCPUs (Intel Xeon).", "Together these used 9.6 vCPU-minutes."]}}